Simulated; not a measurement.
{"formula": "Na2CaPbBr6", "space_group": "R3", "property": "orbital make-up of the electronic states", "method": {"name": "r²SCAN+rVV10, with Löwdin's projections of the states", "program": "our DFT code", "known_error": "In our tests on 61 crystals, our DFT code and VASP agreed within 0.05 eV on a centre and 1 point on a share nine times in ten, but another choice of orbitals often changes a share by 10 to 60% of itself, and typically moves a centre by 0.1 eV, or by 0.3 for an early metal's d and 0.7 for a metal's p."}, "notes": ["Our DFT code projects the states on free atoms' orbitals, made orthogonal by Löwdin's method, and our own script averages over energy, so counts and shares are approximate.", "A shell's centre is the mean energy of the middle 80% of its filled states, over all its element's atoms, and its marks are the means around their 10% and 90% points. Its count includes its share of the bonds, so a formally empty shell has one too.", "Energies are from the valence-band top, and states are counted down to −17 eV. A shell may have gaps between its marks, so its centre is a mean and needn't be a level. Weight in a distant band can pull a mark far out, and the centre too.", "The shares of the highest filled and the lowest empty state are means over any states that are degenerate with them. Those within 0.3 eV can differ, since a flatter band nearby can outweigh that state.", "The rest of the states lies in shells that aren't named, such as most elements' outer s, or in no orbital, as between the atoms. Most metals' empty p shells aren't projected on, so their neighbours' counts and shares take in part of that weight.", "The empty d shell of Ca is projected on for the shares, and not for the counts.", "The d shell of Ca is wide enough to take in part of the neighbours' states, so its weight in the filled states can be too high.", "These states are calculated without spin–orbit coupling, which would split Br 4p and Pb 6p.", "The remaining notes are on the crystal's structure and ground state.", "Without spin–orbit coupling, the gap in r²SCAN+rVV10 of a halide of Tl or Pb is typically about 10% too narrow.", "With spin–orbit coupling a gap in r²SCAN+rVV10 is usually too narrow, so it needn't be nearer the real one than the gap without."], "values": {"filled_shells": {"Pb 6s": {"electrons_per_atom": 2.0, "centre_eV": -6.17, "lower_mark_eV": -7.3, "upper_mark_eV": -0.3}, "Pb 6p": {"electrons_per_atom": 1.3, "centre_eV": null, "lower_mark_eV": null, "upper_mark_eV": -1.5}, "Br 4p": {"electrons_per_atom": 5.6, "centre_eV": -1.37, "lower_mark_eV": -2.5, "upper_mark_eV": -0.6}}, "shares_within_0.3_eV_of_the_valence_band_top_percent": {"Br 4p": 83, "Pb 6s": 14, "Ca 3d": 2, "the rest": 1}, "shares_within_0.3_eV_of_the_conduction_band_bottom_percent": {"Pb 6p": 64, "Br 4p": 12, "Ca 3d": 10, "the rest": 14}, "shares_of_the_highest_filled_state_percent": {"Br 4p": 86, "Pb 6s": 12, "the rest": 1}, "shares_of_the_lowest_empty_state_percent": {"Pb 6p": 64, "Br 4p": 13, "the rest": 22}}, "structure": {"cell": {"a": 7.377, "c": 19.993}, "sites": [["Na", "3a", 0, 0, 0], ["Na", "3a", 0, 0, 0.496], ["Ca", "3a", 0, 0, 0.691], ["Pb", "3a", 0, 0, 0.1941], ["Br", "9b", 0.0136, 0.7048, 0.5966], ["Br", "9b", 0.0201, 0.3498, 0.7611]], "relaxed_in": "r²SCAN+rVV10", "starting_structure": "a calculated one from the Alexandria database"}, "ground_state": {"method": "r²SCAN+rVV10", "program": "our DFT code", "energy_above_hull_meV_per_atom": 23, "magnetic_order": "none"}, "notes_on_the_results": {"notes": ["Part of Pb 6p lies far down, among the s bands, which pull its lower mark down to −13.6 eV, and can pull its centre too, which comes out at −3.53 eV, so neither is given as a value."]}, "run_times": {"this_property": ["Our DFT code, r²SCAN+rVV10 single point with density of states, 2 runs (10 atoms, 4×4×4 k-mesh, 9×9×9 k-mesh for the density of states): 30 to 49 s each on 16 vCPUs.", "Of these, the runs added for the analysis of the shells (methods run: r²SCAN+rVV10) used 8.0 vCPU-minutes.", "Of these, the runs added for the analysis of the band edges (methods run: r²SCAN+rVV10) used 13 vCPU-minutes.", "A calculation may also rest on runs that weren't added for it."]}}